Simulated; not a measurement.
{"formula": "CuGaOS", "space_group": "P2_1/c", "property": "doping limits", "method": {"name": "r²SCAN supercells of the charged native defects, at one k-point, corrected for their size, and set against HSE06's band edges", "program": "VASP 6.6.1, with our DFT code for the band edges and the permittivity, and pydefect 0.10.1 for the correction", "known_error": "Where two crystals' limits differed by 0.75 eV or more, the one with the lower value had reached the higher measured carrier density in 26 of 26 p-type pairs, mostly against three oxides, and 36 of 47 n-type ones, and in wide gaps the limits can be too hopeful by 0.7 eV or more."}, "notes": ["A limit is the Fermi level at which the first of these native defects costs nothing, and says nothing of whether a dopant dissolves or is shallow.", "The remaining notes are on the crystal's structure and ground state.", "r²SCAN puts Cu's and Ag's filled d levels too high, so such a compound's gap is typically 0.6 to 1.1 eV too narrow, and can close."], "caution": "Some of these results are doubtful; see the notes after them.", "structure": {"cell": {"a": 8.685, "b": 5.255, "c": 5.884, "beta": 86.36}, "sites": [["Cu", "4e", 0.0231, 0.2452, 0.4938], ["Ga", "4e", 0.3911, 0.0846, 0.6725], ["O", "4e", 0.468, 0.1907, 0.3785], ["S", "4e", 0.1461, 0.5139, 0.2384]], "relaxed_in": "r²SCAN", "starting_structure": "a calculated one from the Open Quantum Materials Database"}, "values": {"host_band_gap_eV": 1.34, "p_type_limit_above_valence_band_eV": -0.38, "n_type_limit_below_conduction_band_eV": 0.49, "growth_for_these_limits": "the only one that competing phases leave"}, "ground_state": {"method": "r²SCAN", "program": "our DFT code", "energy_above_hull_meV_per_atom": 90, "magnetic_order": "none"}, "notes_on_the_results": {"notes": ["The limits are from vacancies of Cu, Ga, O and S; interstitial Cu, Ga, O and S; the antisites O on Cu, O on Ga, S on Cu, S on Ga, Cu on O, Cu on S, Ga on O, Ga on S, Ga on Cu and Cu on Ga. Net charges are in brackets, with any spin. With its electrons paired, each is taken at its usual charges, or, if it has none, at growing charges of both signs, up to one that is too great for it, and beyond 4 only as far as its ions' full charges lead. Unpaired electrons are tried where one of those states has a level for them. A listed state needn't be the defect's stable one anywhere in the gap, and at a high charge may include carriers that the host traps beside it. The supercell has 64 atoms, and its images lie 10.5 Å apart. There, at one mean-value k-point, away from Γ, VASP relaxed 93 defect structures with PBEsol, and then, with r²SCAN, each defect's best at each charge that it held. A relaxation stops, often at its first step in the second functional, once it is predicted to gain under 4 meV more in the first or 8 meV in the second, and that gain is counted. One that runs out of steps may have up to 50 meV left. The size correction (after Kumagai and Oba) uses a static permittivity of 8.4 to 11.0 by axis, from our DFT code's perturbation theory with r²SCAN. That functional gives this crystal a direct gap of only 0.44 eV, so the permittivity is a rough one, from a coarse k-mesh that avoids the points of high symmetry.", "Aligned by the mean electrostatic potential, HSE06's valence-band top lies 0.66 eV below r²SCAN's, and its conduction-band bottom 0.23 eV above r²SCAN's, whose gap is 0.45 eV with the supercell's settings. The chemical potentials are bounded by the crystal's competing phases, calculated in our DFT code with r²SCAN at 0 K, and by O₂ at 1000 K and 1 bar, with free energies from CODATA and the NIST-JANAF tables. Any lower form of its own formula is ignored. These energies put the crystal 90 meV per atom above its competing phases of other formulas, so it is taken as level with them, which narrows the chemical potentials' range or fixes them. No growth is in equilibrium with so unstable a crystal. Its own atoms' chemical potentials are on average 0.09 eV higher than those that are used, and one element's may be many times that, which could shift a limit either way.", "p-type limit: −0.38 eV, counted from the valence-band top into the gap, and so inside the band. Only with the Fermi level there would interstitial Cu (+) cost nothing. This is with chemical potentials, counted from the elements at 0 K, of 0.00 eV for Cu, −1.51 eV for Ga, −2.47 eV for O and −0.67 eV for S, in equilibrium with elemental Cu, solid Cu₃S₂ (structure by analogy), solid Ga₂O₃ from the Materials Project and solid CuGaS₂ from the Materials Project.", "In that growth, with the Fermi level at the valence-band top, the formation energies, in the order in which the donors would pin it, are 0.38 eV for interstitial Cu (+), 1.20 eV for Ga on Cu (2+), 1.40 eV for Cu on S (+), 1.89 eV for Ga on S (+), 2.06 eV for Cu on O (+), 2.06 eV for interstitial Ga (+) and 5.37 eV for Ga on O (+). Interstitial Cu (+) has 3 S at 2.27 to 2.75 Å and 3 Cu at 2.46 to 2.65 Å, and one Cu atom has moved 0.8 Å away from it.", "n-type limit: 0.49 eV, counted from the conduction-band bottom into the gap. With the Fermi level there, the Cu vacancy (−) costs nothing. This is in the same growth.", "In that growth, with the Fermi level at the conduction-band bottom, the formation energies, in the order in which the acceptors would pin it, are −0.49 eV for the Cu vacancy (−), −0.05 eV for interstitial O (2−), 0.23 eV for Cu on Ga (2−), 0.24 eV for Cu on Ga (−, spin 1/2), 0.76 eV for the Ga vacancy (3−), 0.69 eV for interstitial S (2−), 2.63 eV for O on Ga (5−), 2.79 eV for O on Ga (4−, spin 1/2), 1.41 eV for the Ga vacancy (2−, spin 1/2), 3.02 eV for O on Ga (3−), 2.28 eV for the S vacancy (2−), 4.74 eV for Cu on O (4−, spin 1/2), 3.75 eV for Cu on O (3−), 3.88 eV for O on Cu (3−), 3.11 eV for O on Ga (2−, spin 1/2), 5.59 eV for Ga on O (3−), 2.01 eV for the S vacancy (−, spin 1/2), 4.16 eV for Cu on O (2−, spin 1/2), 2.13 eV for Cu on S (−), 2.41 eV for O on Cu (−), 3.15 eV for Ga on S (−), 3.68 eV for Cu on O (−), 4.36 eV for O on Ga (−) and 4.56 eV for Ga on O (−). Where a defect costs more at a greater charge, by these energies it never takes that charge with the Fermi level in the gap. For a lower form of O on Cu (−) there is only a rough estimate from PBEsol, by which it would pin the Fermi level later. Around the Cu vacancy (−), its 4 nearest S (at first 2.28 to 2.44 Å away) move about 0.05 Å inwards, and its 2 nearest Cu (at first 2.61 to 2.71 Å away) move about 0.05 Å inwards.", "The O vacancy (2+), the O vacancy (+), the S vacancy (2+), the S vacancy (+), interstitial Ga (3+), interstitial Ga (2+), O on Cu (+), O on Ga (+), S on Cu (3+), S on Cu (+), S on Cu (2+), S on Ga (3+), S on Ga (+), S on Ga (2+), Cu on O (3+), Cu on O (2+), Cu on S (3+), Cu on S (2+), Ga on O (3+), Ga on O (2+), Ga on S (3+) and Ga on S (2+) are left out, since each doesn't hold that charge here, and takes electrons from the valence band or from distant atoms. O on Cu (2−), Cu on S (3−), Cu on S (2−), Ga on S (3−) and Ga on S (2−) are left out, since each doesn't hold that charge here, and gives electrons to the conduction band or to distant atoms. Whether a defect holds a charge was tested only in PBEsol or r²SCAN, so a state that is left out might be held with the Fermi level between r²SCAN's band edge and HSE06's. The p-type limit lies beyond r²SCAN's own band edge, so such a state could pin the Fermi level sooner. A hole or an electron in a wide orbital that is made of a band's own states is taken to move with that band's edge from r²SCAN to HSE06. The formation energies above include that change, which is 1.32 eV for Ga on O (+), 0.23 eV for the S vacancy (−, spin 1/2), 0.66 eV for the Ga vacancy (2−, spin 1/2), 1.32 eV for O on Ga (−), 0.66 eV for O on Ga (2−, spin 1/2) and 0.66 eV for O on Ga (4−, spin 1/2)."]}, "run_times": {"this_property": ["Our DFT code, r²SCAN single point (16 atoms, 36 k-points): 6 s on 4 vCPUs (AMD EPYC 9R45).", "Our DFT code, HSE06 single point (16 atoms, 75 k-points): 1.7 min on 16 vCPUs (Intel Xeon).", "Our DFT code, r²SCAN single point with band energies (16 atoms, 80 k-points, bands at 4 k-points): 20 s on 4 vCPUs (Intel Xeon).", "Our DFT code, r²SCAN DFPT permittivity and Born charges with their ground state (16 atoms, 32 k-points): 90 s on 16 vCPUs (AMD EPYC).", "Our DFT code, r²SCAN DFPT Γ-point phonons with their ground state (16 atoms, 32 k-points): 19 min on 16 vCPUs (Intel Xeon).", "pydefect, finite-size charge corrections, 124 runs: 2 to 5 s each on 4 vCPUs, summing to 5.8 min.", "Its runs, timed or not, include those on the perfect crystal, and any on an element, but not those behind its hull of competing phases."]}}